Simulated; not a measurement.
{"formula": "SnS", "space_group": "Cmcm", "property": "point defect", "of": {"defect": "P on S's site"}, "method": {"name": "HSE06 supercell at one k-point, with the atoms held where r²SCAN+rVV10 left them after a search in PBEsol, and corrected for its size", "program": "VASP 6.6.1, with our DFT code for the band gap and the permittivities, and pydefect 0.10.1 for the correction", "known_error": "Only two deep acceptors' levels were checked, which were 0.06 and 0.13 eV deeper than measured."}, "notes": ["Charges from +1 to −1 were calculated, in a supercell of 48 atoms whose images lie 11.6 Å apart. There, at one mean-value k-point, away from Γ, VASP relaxed seven defect structures with PBEsol, and then, with r²SCAN+rVV10, the best at each charge that the defect held. A relaxation stops, often at its first step in the second functional, once it is predicted to gain under 4 meV more in the first or 8 meV in the second, and that gain is counted. One that runs out of steps may have up to 50 meV left. The size correction (after Kumagai and Oba) uses a static permittivity taken as 20 to over 200 by axis. In our DFT code's perturbation theory with r²SCAN a polar vibration is imaginary, at 97i cm⁻¹, so the crystal has no static permittivity of its own, and that vibration is taken as real and very soft.", "Only the nearest neighbours are listed, so longer bonds may be left out.", "A shallow level's depth isn't the hybrid's own, since the model takes its mass and permittivity from the study in r²SCAN.", "The remaining notes are on the crystal's structure and ground state.", "A real form can lie above another if it is made at high pressure or temperature. DFT can also misrank two forms, as r²SCAN puts rutile above anatase, and hcp Co above bcc."], "caution": "Some of these results are doubtful; see the notes after them.", "structure": {"cell": {"a": 4.062, "b": 11.565, "c": 4.063}, "sites": [["Sn", "4c", 0, 0.1251, 0.25], ["S", "4c", 0, 0.3476, 0.25]], "relaxed_in": "r²SCAN+rVV10", "starting_structure": "a measured one from the Crystallography Open Database"}, "values": {"host_band_gap_eV": 0.57, "stable_charges": [0, -1], "transition_levels": [{"charges": "0/-1", "above_valence_band_eV": 0.0, "below_conduction_band_eV": 0.57, "kind": "shallow acceptor"}]}, "ground_state": {"method": "r²SCAN+rVV10", "program": "our DFT code", "energy_above_hull_meV_per_atom": 23, "magnetic_order": "none"}, "notes_on_the_results": {"notes": ["By its imaginary polar vibration the perfect crystal would distort at 0 K, and these numbers are for the undistorted form.", "VASP then ran HSE06 on three of the defect's structures and on the perfect cell, with the atoms held. Those are the states that were stable in r²SCAN or might become so, and the hybrid hasn't tested any other charge. The valence-band top is the perfect cell's highest level, moved by r²SCAN's step from its k-point to the true top, and the gap of 0.6 eV is HSE06's by our DFT code. These values leave out spin–orbit coupling, which narrows the ground state's gap by 0.02 eV.", "As the Fermi level rises through the gap, the defect's charge goes from 0 to −1. (0/−1) is shallow: no deeper state of its hole was found, and a hydrogen-like model with a calculated band mass of 0.13 free-electron masses binds it by under 0.01 eV. No positive state was found to be stable in the gap (though the crossing (+1/−1) lies only 0.10 eV inside the valence band).", "Counting from the valence-band top, the study from r²SCAN+rVV10's energies, in the same gap, has (0/−1) shallow, under 0.01 eV from the valence-band top by a hydrogen-like model.", "At a charge of −1, it has 5 Sn at 2.57 to 2.89 Å, where S had 5 Sn at 2.57 to 2.89 Å.", "The remaining notes are on the crystal's structure and ground state.", "The crystal lies 23 meV per atom above another structure of this formula, a measured one (COD 8104281) in space group Pnma.", "In r²SCAN+rVV10, a gap as narrow as this crystal's is often half the real one, or less."]}, "run_times": {"this_property": ["Our DFT code, r²SCAN single point, 2 runs (4 atoms): 4 s (120 k-points) and 5 s (400 k-points) on 4 vCPUs.", "Our DFT code, r²SCAN single point with band energies, 5 runs (4 atoms): from 3 s (240 k-points, bands at 10 k-points) to 15 s (240 k-points, bands at 239 k-points) on 4 vCPUs, summing to 32 s.", "Our DFT code, HSE06 single point with band energies (4 atoms, 300 k-points, bands at 5 k-points): 73 s on 16 vCPUs (AMD EPYC).", "Our DFT code, r²SCAN DFPT Γ-point phonons, permittivity and Born charges with their ground state (4 atoms, 240 k-points, 750-point k-mesh for the density and further k-points of its own for the field's response): 39 s on 16 vCPUs (AMD EPYC).", "pydefect, finite-size charge corrections, 8 runs: 2 to 3 s each on 4 vCPUs, summing to 17 s.", "Its runs, timed or not, include those on the perfect crystal, and the semilocal search for the defect's structures."]}}